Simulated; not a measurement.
{"formula": "IrCuGa2", "space_group": "Cmme", "property": "electric field gradients and quadrupole couplings", "method": {"name": "r²SCAN", "program": "dft", "known_error": "These runs use's own PAW data, which differ from the ground state's."}, "notes": ["The gradients are for atoms at rest. Vzz is the tensor's principal value of largest size. A coupling is the size of eQVzz/h, for the isotope's tabulated quadrupole moment Q (Stone, IAEA, INDC(NDS)-0833, 2021). A site's number counts its element's sites in the structure's order.", "Spin–orbit coupling is left out, which can move the gradients at and beside Ir. In our tests it moved some heavy elements' by next to nothing, and Bi's in Bi₂Se₃ by over half."], "caution": "Some of these results are doubtful; see the notes after them.", "values": {"sites": {"Ir": {"Vzz_1e21_V_per_m2": -7.69, "asymmetry": 0.06, "Vzz_axis": "along b", "isotope": "191Ir", "quadrupole_coupling_size_MHz": 152, "highest_NQR_line_MHz": 75.9}, "Cu": {"Vzz_1e21_V_per_m2": 2.13, "asymmetry": 0.96, "isotope": "63Cu", "quadrupole_coupling_size_MHz": 11.3, "highest_NQR_line_MHz": 6.49}, "Ga1": {"Vzz_1e21_V_per_m2": -6.31, "asymmetry": 0.45, "isotope": "69Ga", "quadrupole_coupling_size_MHz": 26.1, "highest_NQR_line_MHz": 13.5}, "Ga2": {"Vzz_1e21_V_per_m2": 6.8, "asymmetry": 0.37, "isotope": "69Ga", "quadrupole_coupling_size_MHz": 28.1, "highest_NQR_line_MHz": 14.4}}}, "structure": {"cell": {"a": 5.078, "b": 8.148, "c": 5.248}, "sites": [["Ir", "4g", 0, 0.25, 0.314], ["Cu", "4a", 0.25, 0, 0], ["Ga", "4b", 0.25, 0, 0.5], ["Ga", "4g", 0, 0.25, 0.8292]], "relaxed_in": "r²SCAN", "starting_structure": "a calculated one, made by putting other elements into a structure from the Materials Project or the Crystallography Open Database and relaxing it with the learned potential PET-OMat"}, "ground_state": {"method": "r²SCAN", "program": "dft", "energy_above_hull_meV_per_atom": 12, "magnetic_order": "none"}, "notes_on_the_results": {"notes": ["By Löwdin's projections in the DFT code, Ir's d orbitals hold 8.17 electrons, and dxy + dx²−y² − (dxz + dyz)/2 − dz² is +0.08, with z along the axis of Vzz. These counts move charge from anions to cations, so they compare only between sites with like neighbours, and to about 0.03 electron. A positive imbalance makes Vzz more positive, but uneven p orbitals, which aren't counted, often outweigh it.", "The gradient at Ir is less sure than the known error says.", "At Cu, Ga1 and Ga2, a coarser mesh of k-points may change the gradient by up to a quarter, or by 0.04 × 10²¹ V/m² where it is small.", "Where the asymmetry is near 1, Vzz's sign and axis say little."]}, "run_times": {"this_property": ["r²SCAN single point with electric field gradients (8 atoms, 3,600 k-points): 62 s on 4 vCPUs (Intel Xeon).", "r²SCAN single point with electric field gradients on a coarser k-mesh as a check (8 atoms, 1,728 k-points): 32 s on 4 vCPUs (Intel Xeon).", "r²SCAN single point (8 atoms, 864 k-points): 34 s on 4 vCPUs (AMD EPYC).", "Together these used 8.5 vCPU-minutes."]}}